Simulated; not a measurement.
{"formula": "Rh3Pd", "space_group": "P4/mmm", "property": "plasma frequency and Fermi velocity", "method": {"name": "r²SCAN", "program": "The DFT code and BoltzTraP2 26.3.1", "known_error": "In our tests on 28 metals, its plasma frequencies missed the measured ones by 13% in the median and were mostly too high, most of all in the magnets Fe and FeSn, at 1.7 and 2.6 times the measured."}, "notes": ["BoltzTraP2 interpolated the bands from 5850 irreducible k-points. The sums over the Fermi surface are at 300 K, without spin–orbit coupling. The plasma frequency is Drude's, unscreened. All electrons are taken to have one mean free path λ, which isn't calculated. Correlations that make electrons heavier are left out."], "values": {"plasma_frequency_eV": 7.25, "rms_fermi_velocity_1e5_m_per_s": 4.38, "resistivity_times_mean_free_path_1e-16_ohm_m2": 4.57, "lowest_plasma_frequency_eV": 6.64, "highest_plasma_frequency_eV": 7.54, "resistivity_times_mean_free_path_along_best_axis_1e-16_ohm_m2": 4.22, "resistivity_times_mean_free_path_along_worst_axis_1e-16_ohm_m2": 5.5}, "structure": {"cell": {"a": 2.704, "c": 7.672}, "sites": [["Rh", "1a", 0, 0, 0], ["Rh", "2h", 0.5, 0.5, 0.2412], ["Pd", "1b", 0, 0, 0.5]], "relaxed_in": "r²SCAN", "starting_structure": "a calculated one from the Alexandria database"}, "ground_state": {"method": "r²SCAN", "program": "dft", "energy_above_hull_meV_per_atom": 50, "magnetic_order": "none"}, "notes_on_the_results": {"notes": ["The plasma frequency is 7.54 eV in the ab plane and 6.64 along c, with a root mean square of 7.25. On their own k-mesh, these sums have 1.47 states per eV and atom at the Fermi level.", "The resistivity times λ is 4.22 × 10⁻¹⁶ Ω m² in the ab plane and 5.50 along c, with a harmonic mean of 4.57."]}, "run_times": {"this_property": ["r²SCAN single point with band energies, 7 runs (4 atoms, 768 k-points): from 8 s (bands at 140 k-points) to 13 s (bands at 320 k-points) on 4 vCPUs (AMD EPYC), summing to 76 s.", "r²SCAN single point with band energies, 6 runs (4 atoms, 768 k-points): from 6 s (bands at 1,057 k-points) to 9 s (bands at 1,058 k-points) on 16 vCPUs (AMD EPYC), summing to 44 s.", "BoltzTraP2, band interpolation and Boltzmann transport, 4 runs (4 atoms, 10 bands): from 13 s (140 irreducible k-points) to 67 s (2,115 irreducible k-points) on 4 vCPUs (AMD EPYC), summing to 2.2 min.", "BoltzTraP2, band interpolation and Boltzmann transport (4 atoms, 10 bands, 5,850 irreducible k-points): 3.0 min on 32 vCPUs (AMD EPYC).", "Together these used 2.0 vCPU-hours."]}}